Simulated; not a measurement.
{"formula": "Ca12Al14O33", "space_group": "I-4", "property": "Bader charges", "method": {"name": "r²SCAN, with Bader's analysis of the density", "program": "our DFT code", "known_error": "In our tests on over 100 crystals, our DFT code's and VASP's mean charges of an element differed by 0.01 e in the median, and by about 0.3 e at most, in perchlorates, where our DFT code's match a calculation with all the electrons."}, "notes": ["Sites are numbered by element in the order of the structure's list, and are given only where an element's atoms differ by 0.05 e or more.", "A Bader charge is not an oxidation state: in a salt it's usually smaller, and in an alloy it also counts how the atoms share the space.", "Our own script averages the atoms' charges, and gives any maximum of the density on a bond between two like atoms of a non-metal or metalloid to those atoms.", "The remaining notes are on the crystal's structure and ground state.", "The gap in r²SCAN is typically 20 to 30% too narrow, by our tests."], "values": {"mean_charges_e": {"Ca": 1.61, "Al": 2.56, "O": -1.67}, "charges_of_unlike_sites_e": {"Ca1": 1.57, "Ca2": 1.62, "Ca3": 1.62, "Ca4": 1.61, "O1": -1.45, "O2": -1.69, "O3": -1.69, "O4": -1.69, "O5": -1.7, "O6": -1.63, "O7": -1.63, "O8": -1.69, "O9": -1.69}, "mean_basin_volumes_Å3": {"Ca": 12.9, "Al": 3.5, "O": 18.6}}, "structure": {"cell": {"a": 12.002, "c": 11.903}, "sites": [["Ca", "4e", 0, 0, 0.3213], ["Ca", "4f", 0, 0.5, 0.5144], ["Ca", "8g", 0.1113, 0.2468, 0.1227], ["Ca", "8g", 0.1353, 0.7543, 0.6232], ["Al", "2a", 0, 0, 0], ["Al", "2c", 0, 0.5, 0.25], ["Al", "8g", 0.0165, 0.7691, 0.8566], ["Al", "8g", 0.0182, 0.7304, 0.3925], ["Al", "8g", 0.1259, 0.2504, 0.6256], ["O", "2b", 0, 0, 0.5], ["O", "8g", 0.0353, 0.192, 0.7232], ["O", "8g", 0.0373, 0.308, 0.5249], ["O", "8g", 0.058, 0.5972, 0.3411], ["O", "8g", 0.0593, 0.8932, 0.9207], ["O", "8g", 0.0675, 0.3181, 0.9364], ["O", "8g", 0.0691, 0.1938, 0.3068], ["O", "8g", 0.1473, 0.7114, 0.816], ["O", "8g", 0.1534, 0.7797, 0.4273]], "relaxed_in": "r²SCAN", "starting_structure": "a calculated one from the Materials Project"}, "ground_state": {"method": "r²SCAN", "program": "our DFT code", "energy_above_hull_meV_per_atom": 17, "magnetic_order": "none"}, "notes_on_the_results": {"notes": ["The basins leave out 4% of the cell, where the density is under 0.001 electrons per bohr³.", "The remaining notes are on the crystal's structure and ground state.", "The crystal's relaxation began in space group P1 with 59 atoms in the primitive cell, and ended within 0.03 Å of the higher symmetry of space group I-4."]}, "run_times": {"this_property": ["Our DFT code, r²SCAN single point with Bader charges (59 atoms, 4×4×4 k-mesh): 85 s on 16 vCPUs (AMD EPYC)."]}}